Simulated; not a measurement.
{"formula": "SrGa2Te4", "space_group": "Cccm", "property": "electronic permittivity and Born charges", "method": {"name": "HSE06 perturbation theory, with the ions held, on the structure from r²SCAN+rVV10", "program": "dft", "known_error": "In our tests of HSE06 on 19 crystals without moments, the electronic permittivity was typically 2% from the measured one, and at worst 35% too low."}, "notes": ["The indices and the reflectance, at normal incidence, hold well below the gap and above the vibrations, and the polarisability is by Clausius and Mossotti's relation. A single permittivity is a mean over directions, and the single index and the reflectance follow from the mean electronic permittivity. The principal indices are listed lowest first, and the birefringence is their spread.", "Tensors have x along a and y in the plane of a and b, and a Born tensor is that of the atom at its site's listed position, with a row for each direction of the field. An element's sites are numbered in the structure's order.", "The structure's stability wasn't tested in HSE06.", "The values leave out spin–orbit coupling.", "The remaining notes are on the crystal's structure and ground state.", "Without spin–orbit coupling, a narrow gap in r²SCAN+rVV10 of a compound of Sb, Te, Hg or Tl can be too wide as well as too narrow.", "With spin–orbit coupling a gap in r²SCAN+rVV10 is usually too narrow, so it needn't be nearer the real one than the gap without."], "caution": "Some of these results are doubtful; see the notes after them.", "structure": {"cell": {"a": 6.727, "b": 11.659, "c": 11.711}, "sites": [["Sr", "4a", 0, 0, 0.25], ["Ga", "8l", 0.0012, 0.2582, 0], ["Te", "8k", 0.25, 0.25, 0.1739], ["Te", "8l", 0.2377, 0.9236, 0]], "relaxed_in": "r²SCAN+rVV10", "starting_structure": "a measured one from the Crystallography Open Database"}, "values": {"electronic_permittivity": 7.79, "refractive_index": 2.79, "principal_refractive_indices": [2.638, 2.643, 3.069], "birefringence": 0.43, "reflectance_below_the_gap": 0.223, "electronic_polarisability_Å3_per_formula_unit": 38.0, "electronic_permittivity_tensor": [[9.42, 0, 0], [0, 6.99, 0], [0, 0, 6.96]], "born_charges_e": [{"site": "Sr", "mean": 2.64, "tensor": [[1.94, 0, 0], [0, 3.0, 0], [0, 0, 3.0]]}, {"site": "Ga", "mean": 2.73, "tensor": [[3.78, -0.33, 0], [-0.04, 2.23, 0], [0, 0, 2.19]]}, {"site": "Te1", "mean": -2.02, "tensor": [[-2.38, -0.37, 0], [-0.33, -1.62, 0], [0, 0, -2.08]]}, {"site": "Te2", "mean": -2.03, "tensor": [[-2.37, 0.27, 0], [0.3, -2.11, 0], [0, 0, -1.61]]}]}, "ground_state": {"method": "r²SCAN+rVV10", "program": "dft", "energy_above_hull_meV_per_atom": 0, "magnetic_order": "none"}, "notes_on_the_results": {"notes": ["Where the gap without exact exchange is narrow or closed, as it is here, HSE06's electronic permittivity can be far off.", "The remaining notes are on the crystal's structure and ground state.", "Learned potentials relaxed some other structures of this formula and put them higher, and DFT didn't calculate them, so one may still be lower."]}, "run_times": {"this_property": ["HSE06 single point (14 atoms, 16 k-points): 23 s on 16 vCPUs (AMD EPYC).", "HSE06 DFPT permittivity and Born charges with their ground state (14 atoms, 16 k-points, 96-point k-mesh for the field's response in a reduced basis, 4-point k-mesh for the exact exchange in that response): 66 min on 32 vCPUs (AMD EPYC).", "Together these used 35 vCPU-hours."]}}